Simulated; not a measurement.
{"formula": "Ba2PdCrO6", "space_group": "P-3m1", "property": "dielectric response", "method": {"name": "r²SCAN+U (U = 1 eV on Cr) finite displacements for the vibrations and the Born charges, by forces and Berry phases, and HSE06 perturbation theory for the electronic permittivity, at 0 K, in its magnetic order", "program": "dft", "known_error": "In our tests of this method on magnetic insulators in which HSE06 gave a value, most of them with a U, the electronic permittivity was typically 5% from the measured one (12 crystals, whose mean errors reached 10%), and the static one typically 7% (15, many measured at room temperature, whose mean errors reached 21%)."}, "notes": ["Perturbation theory here doesn't take r²SCAN with spin, so the electronic permittivity is HSE06's, on the same structure.", "The indices and the reflectance, at normal incidence, hold well below the gap and above the vibrations, and the polarisability is by Clausius and Mossotti's relation. A single permittivity is a mean over directions, and the single index and the reflectance follow from the mean electronic permittivity. The principal indices are listed lowest first, and the birefringence is their spread.", "Tensors have x along a and y in the plane of a and b, and a Born tensor is that of the atom at its site's listed position, with a row for each direction of the field.", "The listed frequencies are harmonic, at Γ and transverse, with each degenerate set given once, and a negative one is imaginary. Stability away from Γ wasn't calculated.", "The remaining notes are on the crystal's structure and ground state.", "r²SCAN can choose the wrong magnetic order, or give one to a crystal that really has none."], "caution": "Some of these results are doubtful; see the notes after them.", "structure": {"cell": {"a": 5.739, "c": 4.968}, "sites": [["Ba", "2d", "1/3", "2/3", 0.2452], ["Pd", "1a", 0, 0, 0], ["Cr", "1b", 0, 0, 0.5], ["O", "6i", 0.1531, 0.8469, 0.7377]], "relaxed_in": "r²SCAN", "starting_structure": "a calculated one from the Alexandria database"}, "values": {"static_permittivity": null, "electronic_permittivity": 4.84, "ionic_permittivity": null, "refractive_index": 2.2, "principal_refractive_indices": [1.972, 1.972, 2.597], "birefringence": 0.624, "reflectance_below_the_gap": 0.141, "electronic_polarisability_Å3_per_formula_unit": 19.0, "static_permittivity_tensor": null, "electronic_permittivity_tensor": [[3.89, 0, 0], [0, 3.89, 0], [0, 0, 6.74]], "born_charges_e": [{"site": "Ba", "mean": 3.0, "tensor": [[3.18, 0, 0], [0, 3.18, 0], [0, 0, 2.64]]}, {"site": "Pd", "mean": 1.01, "tensor": [[1.1, 0, 0], [0, 1.1, 0], [0, 0, 0.81]]}, {"site": "Cr", "mean": 5.09, "tensor": [[2.08, 0, 0], [0, 2.08, 0], [0, 0, 11.12]]}, {"site": "O", "mean": -2.02, "tensor": [[-1.8, 0.35, 0.03], [0.35, -1.39, -0.02], [0.38, -0.22, -2.87]]}], "infrared_active_frequencies_cm-1": [-28, 120, 220, 221, 357, 391, 395, 603, 629], "permittivity_that_each_adds": null, "other_optical_frequencies_cm-1": [64, 109, 131, 294, 301, 385, 511, 544, 634], "highest_polar_longitudinal_frequency_cm-1": 666}, "ground_state": {"method": "r²SCAN", "program": "dft", "energy_above_hull_meV_per_atom": 160, "magnetic_order": "ferromagnetic", "kind_of_order_is_decided_in_this_method": false}, "notes_on_the_results": {"notes": ["In r²SCAN the gap is under 0.3 eV, so the crystal was relaxed again in r²SCAN+U, with a U of 1 eV on Cr. These results are for that crystal, and the structure that is given is the one from which it began. The new cell is 0.1% larger, and its gap on the k-mesh is 0.38 eV.", "The static permittivity is too unsure to count as a result. A vibration at Γ is imaginary, at 28i cm⁻¹, so in r²SCAN+U the crystal would distort, unless zero-point motion or heat holds it. The ions' response holds only at a minimum. Moving the atoms along the vibration at 28i cm⁻¹ would lower the space group to P3m1. From the electrons and the real vibrations alone, the static permittivity would be 12.9 in the plane of a and b and 32.3 along c, with a mean of 19.4. That leaves out a polar vibration that came out imaginary or at zero, so a real crystal's value may be far higher for a field along that vibration's dipole.", "The lowest optical vibration's kinetic energy is 48% Ba, 22% Pd and 22% O, and the highest one's 100% O.", "Where the gap without exact exchange is narrow or closed, as it is here, HSE06's electronic permittivity can be far off.", "The structure's symmetry forbids piezoelectricity.", "For comparison, the crystal was relaxed again and calculated wholly in PBEsol, with a U of 2.8 eV on Cr. Against the new cell's, its volume there is 2.5% smaller. Its gap on the k-mesh is then 0.19 eV. That gives a mean electronic permittivity of 6.05 and no firm static one, with the lowest vibration at 42i cm⁻¹. That relaxation, and any run in PBEsol with phonons or Berry phases, count in this record's times, but not in its values.", "The remaining notes are on the crystal's structure and ground state.", "The magnetic order is undecided, since the lowest states are too close to rank with confidence.", "The gap depends on the order: in r²SCAN and on the same k-points, another state, with opposed spins and no net moment, has a gap that is 0.11 eV wider.", "Without a U, the gap in r²SCAN of a compound with moments on an open d shell can be several times too narrow."]}, "run_times": {"this_property": ["r²SCAN+U single point, 11 runs (10 atoms, spin-polarised): from 8 s (80 k-points) to 32 s (384 k-points) on 4 vCPUs (Intel Xeon), summing to 3.8 min.", "r²SCAN+U search for the lowest filling of the orbitals, 2 runs (10 atoms, 18 k-points, spin-polarised, light settings): 10 to 41 s each on 4 vCPUs (Intel Xeon).", "r²SCAN+U relaxation (10 atoms, 150 k-points, spin-polarised, 5 steps): 13 s on 16 vCPUs (Intel Xeon).", "r²SCAN+U single point with band energies, 2 runs (10 atoms, 384 k-points, spin-polarised): 12 s (bands at 33 k-points) and 19 s (bands at 115 k-points) on 16 vCPUs (Intel Xeon).", "r²SCAN+U finite-difference Γ-point phonons with their ground state, 2 runs (10 atoms, spin-polarised): 4.0 min (384 k-points) and 14 min (1,296 k-points) on 16 vCPUs (Intel Xeon).", "r²SCAN+U single point with Berry-phase polarisation (10 atoms, 392 k-points, spin-polarised): 21 s on 4 vCPUs (Intel Xeon).", "r²SCAN+U single point with Berry-phase polarisation, 8 runs (10 atoms, 392 k-points, spin-polarised): 28 to 58 s each on 16 vCPUs (Intel Xeon), summing to 5.2 min.", "HSE06 single point (10 atoms, 80 k-points, spin-polarised): 65 s on 16 vCPUs (Intel Xeon).", "HSE06 DFPT permittivity and Born charges with their ground state (10 atoms, 80 k-points, further k-points of its own for the field's response, spin-polarised): 2.8 min on 32 vCPUs (Intel Xeon).", "PBEsol+U single point, 11 runs (10 atoms, spin-polarised): from 8 s (48 k-points, light settings) to 24 s (384 k-points) on 4 vCPUs (Intel Xeon), summing to 2.4 min.", "PBEsol+U search for the lowest filling of the orbitals, 2 runs (10 atoms, spin-polarised, light settings): 6 s (3×3×3 k-mesh) and 34 s (18 k-points) on 4 vCPUs (Intel Xeon).", "PBEsol+U relaxation (10 atoms, 150 k-points, spin-polarised, 6 steps): 31 s on 4 vCPUs (Intel Xeon).", "PBEsol+U single point with band energies (10 atoms, 384 k-points, bands at 115 k-points, spin-polarised): 14 s on 16 vCPUs (Intel Xeon).", "PBEsol+U single point with band energies (10 atoms, 384 k-points, bands at 34 k-points, spin-polarised): 31 s on 4 vCPUs (Intel Xeon).", "PBEsol+U DFPT Γ-point phonons, permittivity and Born charges with their ground state (10 atoms, 384 k-points, further k-points of its own for the field's response, spin-polarised): 4.3 min on 16 vCPUs (Intel Xeon).", "Together these used 9.9 vCPU-hours."]}}